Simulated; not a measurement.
{"material": "amorphous Sb₃₅Se₃₅Te₃₀", "nominal_atomic_percent": {"Sb": 35.0, "Se": 35.0, "Te": 30.0}, "how_its_cells_were_made": "A learned potential (a NEP) cooled 6 melts of about 99 atoms (starting temperature 1200 K) at 0.7 to 2.1 K/ps, under 0.3 GPa, and another, PET-MAD, annealed them. VASP, in r²SCAN+rVV10 without spin, then relaxed each glass's atoms and volume at 0 K. The melts were cooled under a load, which was chosen to bring six trial glasses near their measured densities. So fast a quench leaves more disorder than a real glass has, and the composition may really crystallise or unmix.", "remarks": ["Some of these results are doubtful; see the notes after them."], "cell": "Number 5 of 5. One cell's values scatter about the glass's.", "atoms_in_the_cell": {"Sb": 36, "Se": 36, "Te": 31}, "structure": {"method": "A learned potential's quench, last relaxed in r²SCAN+rVV10 by our DFT code.", "cubic_cell_side_angstrom": 14.961, "positions_angstrom": {"Sb": [[4.72, 10.51, 1.15], [0.92, 14.1, 11.72], [4.65, 1.02, 5.16], [0.3, 12.3, 8.46], [10.62, 1.57, 11.02], [5.71, 7.38, 3.46], [6.7, 4.27, 5.6], [7.47, 4.36, 12.22], [4.56, 12.18, 8.68], [2.46, 7.08, 0.69], [7.62, 0.06, 13.51], [1.7, 9.05, 9.16], [10.73, 13.28, 5.54], [12.41, 10.06, 12.03], [4.99, 12.57, 12.36], [13.11, 5.12, 10.51], [0.81, 2.82, 12.11], [0.66, 10.97, 2.37], [9.52, 0.26, 2.33], [8.92, 9.86, 11.97], [8.05, 0.98, 7.29], [8.41, 12.41, 8.72], [1.47, 10.3, 13.25], [0.74, 1.04, 3.73], [3.39, 4.2, 2.89], [3.34, 6.09, 11.72], [5.51, 6.45, 8.11], [12.28, 3.39, 14.05], [4.52, 1.85, 12.59], [12.94, 9.68, 6.53], [3.44, 13.87, 2.33], [0.67, 2.86, 7.84], [10.52, 12.17, 14.7], [11.57, 3.47, 3.18], [12.21, 2.05, 6.77], [8.74, 8.42, 7.78]], "Se": [[9.26, 2.83, 2.16], [6.43, 8.42, 6.57], [7.34, 12.17, 13.38], [2.24, 1.19, 1.63], [10.62, 11.85, 11.35], [6.38, 2.87, 14.14], [9.1, 3.1, 6.23], [4.3, 14.51, 14.02], [14.32, 4.83, 13.07], [11.98, 1.13, 4.35], [3.15, 8.89, 2.5], [14.39, 1.01, 13.26], [13.0, 12.98, 14.57], [13.67, 2.74, 9.67], [1.71, 5.07, 9.96], [6.0, 2.68, 3.63], [7.45, 10.11, 9.65], [1.77, 13.65, 4.3], [13.86, 13.73, 10.2], [13.88, 9.97, 8.98], [5.81, 13.94, 10.33], [2.77, 3.33, 13.82], [2.41, 2.5, 5.23], [7.32, 14.66, 1.09], [4.94, 5.9, 1.33], [6.53, 12.65, 6.96], [14.5, 0.72, 6.9], [10.17, 0.68, 13.5], [9.91, 11.17, 6.88], [10.8, 4.25, 11.28], [7.84, 5.8, 3.75], [10.94, 9.62, 14.23], [5.45, 2.06, 7.35], [2.06, 11.79, 10.47], [1.09, 5.5, 2.25], [2.04, 12.33, 0.64]], "Te": [[12.5, 6.19, 7.35], [7.32, 7.07, 13.39], [10.9, 14.7, 8.02], [10.15, 6.25, 5.69], [7.28, 9.12, 1.23], [10.92, 8.01, 10.77], [14.87, 9.05, 0.35], [4.1, 9.23, 13.61], [13.6, 12.23, 5.56], [4.55, 11.49, 4.29], [2.89, 10.6, 6.44], [5.18, 4.2, 10.5], [2.76, 14.2, 7.69], [14.05, 4.46, 5.78], [7.81, 10.99, 3.27], [7.95, 14.36, 4.61], [11.52, 5.92, 0.25], [13.49, 7.34, 3.38], [13.49, 12.88, 2.14], [8.0, 1.93, 10.22], [3.84, 5.87, 5.12], [11.01, 8.35, 3.95], [1.13, 6.68, 7.74], [0.41, 8.54, 5.36], [0.69, 8.07, 11.68], [4.46, 8.22, 10.14], [2.42, 0.95, 9.89], [13.44, 2.34, 1.39], [10.55, 11.55, 2.6], [8.8, 5.5, 0.21], [8.05, 6.11, 9.26]]}}, "density": {"method": "The volume that VASP's r²SCAN+rVV10 gave after the learned potential's quench.", "known_error": "It was about 4% under the measured density in 32 chalcogenide glasses and films.", "g_per_cm3": 5.54}, "thermal_conductivity": {"method": "Calculated by the harmonic theory of Allen and Feldman, in r²SCAN+rVV10 without spin, by our plane-wave PAW DFT code. That relaxed the cell's atoms again at its volume, to 0.003 eV/Å, and found its force constants by perturbation theory, at 300 eV and Γ. They were interpolated to 4×4×4 wavevectors, with the long-ranged forces of the Born charges. A mode's diffusivity sums its couplings to the others by the heat flux, and we gave that sum's delta function a Gaussian's standard deviation of 0.29 meV, which is four spacings of the lower half of the modes. The modes have Bose–Einstein statistics, and the structure is frozen at every temperature. Anharmonicity, the long free paths of sound waves, any electrons' heat and a film's interfaces are left out.", "known_error": "It usually reads low, and it failed its check on changes. For about 35 chalcogenide glasses and films at room temperature, it gave a median of about 0.75 of the measured value, and 0.6 to 1.15 for eight in ten. Most bulk selenides read about 0.7, as did Ge₂Sb₂Te₅, the best-measured film, while one laboratory's films and two Te-rich glasses mostly read high. It followed the changes among bulk Ge–Ga–Se glasses, but among like tellurides it did worse than assuming none. Other temperatures are unchecked, and many such glasses soften or crystallise below 600 K.", "at_300_k_w_per_m_k": 0.169, "along_x_y_and_z_at_300_k_w_per_m_k": [0.163, 0.177, 0.167], "by_temperature_w_per_m_k": {"100 K": 0.155, "150 K": 0.163, "200 K": 0.167, "250 K": 0.168, "300 K": 0.169, "400 K": 0.17, "500 K": 0.171, "600 K": 0.171}}, "notes_on_the_results": {"remarks": ["1 of the 6 melts showed Bragg peaks at first, and ended amorphous only when cooled again, faster.", "1 of the 6 melts ended with crystallites or stacked layers, and is left out."]}, "run_times": ["r²SCAN+rVV10 relaxation, perturbation theory with a field and Allen–Feldman sums in our DFT code (103 atoms): 2,994 s on 16 vCPUs (AMD EPYC)."]}